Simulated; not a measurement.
{"material": "amorphous As₂₀Ga₁₅Ge₉Te₅₆", "nominal_atomic_percent": {"As": 20.0, "Ga": 15.0, "Ge": 9.0, "Te": 56.0}, "how_its_cells_were_made": "A learned potential (a NEP) cooled 6 melts of about 100 atoms (starting temperature 1200 K) at 0.7 K/ps, under 0.3 GPa, and another, PET-MAD, annealed them. VASP, in r²SCAN+rVV10 without spin, then relaxed each glass's atoms and volume at 0 K. The melts were cooled under a load, which was chosen to bring six trial glasses near their measured densities. So fast a quench leaves more disorder than a real glass has, and the composition may really crystallise or unmix.", "cell": "Number 2 of 6. One cell's values scatter about the glass's.", "atoms_in_the_cell": {"As": 21, "Ga": 15, "Ge": 9, "Te": 57}, "structure": {"method": "A learned potential's quench, last relaxed in r²SCAN+rVV10 by our DFT code.", "cubic_cell_side_angstrom": 14.888, "positions_angstrom": {"As": [[4.87, 7.25, 13.4], [14.3, 6.69, 2.3], [12.16, 5.85, 13.96], [10.33, 7.22, 5.73], [5.7, 7.3, 0.85], [4.78, 11.56, 10.82], [14.34, 4.28, 1.63], [10.54, 2.06, 6.41], [2.32, 12.31, 4.06], [4.96, 11.63, 13.32], [13.43, 0.8, 9.39], [13.1, 10.36, 11.39], [7.4, 9.07, 0.39], [3.52, 9.12, 6.91], [10.93, 7.67, 8.11], [14.85, 0.01, 13.99], [6.95, 13.14, 13.71], [2.76, 2.9, 4.04], [2.46, 7.75, 3.28], [12.01, 4.19, 0.97], [8.83, 7.25, 14.4]], "Ga": [[6.33, 0.65, 4.4], [1.56, 11.8, 0.64], [12.12, 1.9, 0.02], [11.15, 10.53, 1.03], [0.99, 7.25, 0.49], [6.59, 7.59, 8.32], [2.97, 8.29, 9.24], [5.71, 0.35, 11.28], [2.27, 4.61, 7.35], [9.13, 1.4, 2.34], [1.86, 0.67, 0.53], [13.52, 4.58, 6.83], [13.46, 12.04, 8.37], [0.37, 3.96, 14.22], [9.76, 0.37, 10.85]], "Ge": [[7.05, 0.46, 7.99], [6.1, 9.43, 13.2], [2.84, 1.06, 5.74], [11.08, 10.65, 5.79], [8.84, 2.65, 11.14], [4.04, 8.86, 1.78], [12.52, 7.5, 0.86], [4.2, 7.62, 4.96], [9.65, 8.97, 12.79]], "Te": [[14.15, 9.63, 9.06], [7.75, 13.48, 11.15], [5.85, 10.06, 7.62], [14.74, 6.33, 13.15], [9.81, 11.29, 13.82], [13.45, 9.75, 14.88], [10.33, 8.23, 2.04], [5.61, 0.52, 13.85], [7.73, 9.48, 11.07], [4.57, 5.12, 5.76], [7.1, 6.05, 12.59], [9.81, 14.78, 8.19], [2.79, 5.61, 1.7], [0.81, 14.37, 4.94], [13.38, 1.92, 6.84], [12.55, 8.57, 5.31], [4.82, 6.62, 9.94], [0.6, 1.69, 2.9], [8.53, 3.93, 2.73], [9.76, 10.02, 7.99], [4.66, 14.1, 5.79], [2.5, 9.37, 14.59], [7.51, 14.27, 2.53], [7.54, 2.28, 6.03], [11.7, 8.16, 11.44], [5.93, 4.37, 1.88], [0.7, 5.25, 5.42], [7.17, 5.94, 6.35], [2.35, 10.44, 10.55], [6.57, 8.44, 4.25], [8.92, 6.74, 9.7], [9.15, 11.36, 4.24], [13.24, 2.91, 12.66], [0.34, 1.94, 10.94], [11.02, 12.56, 2.63], [2.64, 2.15, 8.11], [1.63, 10.82, 6.38], [13.64, 5.5, 9.27], [8.5, 3.47, 13.63], [0.57, 12.53, 13.25], [3.79, 13.9, 10.19], [11.35, 4.84, 5.3], [6.49, 2.48, 9.93], [0.33, 13.88, 8.84], [12.72, 12.6, 5.99], [10.1, 4.11, 9.34], [9.72, 0.98, 14.58], [11.41, 12.08, 10.17], [11.23, 1.17, 4.0], [5.28, 10.72, 3.11], [13.25, 14.73, 1.2], [4.73, 1.89, 2.61], [3.34, 13.56, 1.46], [0.26, 11.18, 2.8], [1.52, 5.95, 9.52], [2.7, 2.84, 14.09], [11.96, 14.25, 11.88]]}}, "density": {"method": "The volume that VASP's r²SCAN+rVV10 gave after the learned potential's quench.", "known_error": "It was about 4% under the measured density in 32 chalcogenide glasses and films.", "g_per_cm3": 5.31}, "thermal_conductivity": {"method": "Calculated by the harmonic theory of Allen and Feldman, in r²SCAN+rVV10 without spin, by our plane-wave PAW DFT code. That relaxed the cell's atoms again at its volume, to 0.003 eV/Å, and found its force constants by perturbation theory, at 420 eV and Γ. They were interpolated to 4×4×4 wavevectors, with the long-ranged forces of the Born charges. A mode's diffusivity sums its couplings to the others by the heat flux, and we gave that sum's delta function a Gaussian's standard deviation of 0.32 meV, which is four spacings of the lower half of the modes. The modes have Bose–Einstein statistics, and the structure is frozen at every temperature. Anharmonicity, the long free paths of sound waves, any electrons' heat and a film's interfaces are left out.", "known_error": "It usually reads low, and it failed its check on changes. For about 35 chalcogenide glasses and films at room temperature, it gave a median of about 0.75 of the measured value, and 0.6 to 1.15 for eight in ten. Most bulk selenides read about 0.7, as did Ge₂Sb₂Te₅, the best-measured film, while one laboratory's films and two Te-rich glasses mostly read high. It followed the changes among bulk Ge–Ga–Se glasses, but among like tellurides it did worse than assuming none. Other temperatures are unchecked, and many such glasses soften or crystallise below 600 K.", "at_300_k_w_per_m_k": 0.133, "along_x_y_and_z_at_300_k_w_per_m_k": [0.127, 0.135, 0.136], "by_temperature_w_per_m_k": {"100 K": 0.124, "150 K": 0.129, "200 K": 0.131, "250 K": 0.132, "300 K": 0.133, "400 K": 0.133, "500 K": 0.134, "600 K": 0.134}}, "dielectric_response": {"method": "Perturbation theory in r²SCAN+rVV10 by our DFT code, on one shifted k-point, with the ions' part from the harmonic modes at Γ. One soft mode can dominate that part in a cell.", "known_error": "These weren't checked against measurements, and defect levels in a quenched cell's gap can inflate them. In 99 chalcogenide cells the electronic constant was a median 6% above that of a method in VASP, and the static one 9%. In this cell, the program warned that the k-points may be too few for this response.", "electronic_dielectric_constant": 13.8, "static_dielectric_constant": 22.3, "mean_born_charges_e": {"As": 0.69, "Ga": 2.34, "Ge": 1.68, "Te": -1.13}}, "run_times": ["r²SCAN+rVV10 relaxation, perturbation theory with a field and Allen–Feldman sums in our DFT code (102 atoms): 4,099 s on 16 vCPUs (AMD EPYC)."]}